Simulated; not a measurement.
{"reaction": "GaMe3(NHMe2) → GaMe3 + HNMe2", "what": "Loss of NHMe2 from (dimethylamine)trimethylgallium as a neutral molecule, in the gas", "ligands": {"Me": "methyl", "NHMe2": "dimethylamine"}, "about": "Each species is calculated as one uncharged molecule in vacuum, in its lowest form found, whatever its form in a real solid, liquid or vapour. Molecules are chosen to fill series, and some have never been made.", "series": ["Loss of NHMe2 from MMe3(NHMe2) as a neutral molecule, in the gas", "Loss of L from GaMe3L as a neutral molecule, in the gas", "Loss of NHMe2 from Ga(NHMe2)Z3 as a neutral molecule, in the gas"], "method": {"program": "The DFT code, in Gaussian basis sets, with all electrons and scalar relativity (X2C).", "structures": "Shapes, conformers and spins were searched with the learned potential OrbMol-v2. The lowest few of each spin were then relaxed in PBE0-D3(BJ), which also gave the harmonic vibrations. That used x2c-TZVPPall on C and H, and the energies' basis on other atoms.", "energies": "Single points on those structures, each with a search for lower electronic states, in x2c-TZVPPall (quadruple zeta from K on) with added diffuse functions, and with no counterpoise correction. Open shells are unrestricted, and so is a singlet where that lowers it. Each species has the spin that is lowest in ωB97M-V, which is the main method. ωB97M(2) is a double hybrid.", "CCSD(T)": "On restricted Hartree–Fock orbitals, in x2c-TZVPPall, plus MP2's change on going to x2c-QZVPPall with added diffuse functions. Hf to Hg instead have cc-pwCVTZ-PP and cc-pwCVQZ-PP, with core potentials. The valence is correlated, with any shells just under it, and the rest is frozen. It isn't extrapolated to a complete basis.", "thermal_terms": "An ideal gas at 1 bar, of rigid rotors with PBE0-D3(BJ)'s unscaled harmonic vibrations. The entropy of modes under about 100 cm⁻¹ is damped by Grimme's formula. Only one conformer counts, so entropies and free energies of floppy molecules are rough. All the methods share these terms, and the spin–orbit shift.", "charges_and_bond_orders": "Intrinsic charges and spin populations come from the DFT code's own form of intrinsic atomic orbitals, and bond orders are Wiberg–Mayer indices in similar orbitals.", "spin_orbit_coupling": "Only degenerate radicals' first-order lowering is counted, from their PBE0 orbitals, or for a free atom from the DFT code's built-in PBE atom."}, "check_against_measurements": "On 25 measured binding enthalpies of neutral ligands (mostly CO on transition metals, and amines and ethers on group 13), ωB97M-V is off by a mean of 13 kJ/mol (12%), and misses the marks that were set beforehand. Its changes between like molecules are 52% off, and 23 of the 27 clear ones have the right sign. The other methods' mean errors are PBE0-D3(BJ) 14% (a miss), r²SCAN-D4 17% (a miss), ωB97M(2) 27% (a miss), CCSD(T) 9.9% on 18. CCSD(T)'s leaves out 2 cases with a free Cu atom or opposed spins, withheld by a rule made after this check showed that such values can be far off.", "check_of_the_search": "Of 139 random reactions that were searched again, with 2.5 times the effort and other random starts, 0 of 263 species and 2 of 32 saddles came out over 4 kJ/mol lower. The largest fall in a barrier was 41 kJ/mol (13%). The reaction enthalpies moved by a mean of 0.1 kJ/mol (0.04%). That leaves out 1 whose repeat hadn't ended.", "products_less_reactants": {"enthalpy_at_298_K_kJ_per_mol": {"ωB97M-V": 84.5, "PBE0-D3(BJ)": 81.9, "r²SCAN-D4": 86.0, "ωB97M(2)": 87.9, "CCSD(T)": 90.8}, "agreement": "The 5 values agree on its sign. They span 9 kJ/mol, or 10% of ωB97M-V's.", "its_parts_kJ_per_mol": {"ωB97M-V electronic energy": 92.8, "spin–orbit shift": 0.0, "PBE0-D3(BJ) zero-point energy": -9.9, "heating to 298 K": 1.5}, "PBE0-D3(BJ)_entropy_at_298_K_J_per_mol_K": 169, "ωB97M-V_Gibbs_energy_at_1_bar_kJ_per_mol": {"298 K": 34, "500 K": 1, "700 K": -31}, "D3(BJ)_dispersion's_part_of_PBE0's_value_kJ_per_mol": 18.3}, "the_broken_bond_in_PBE0-D3(BJ)": {"ligand": "NHMe2", "distances_Å": {"Ga–N": 2.177}, "bond_order": 0.39, "relaxed_force_constant_N_per_m": 73, "ligand's_intrinsic_charge_e": 0.25, "ligand's_Bader_charge_e": 0.11, "electronic_energy_to_part_the_unrelaxed_fragments_kJ_per_mol": 109, "their_relaxation_afterwards_kJ_per_mol": {"the rest": -17, "the ligand": -2}}, "ceilings_on_the_rate": {"method": "A rough ceiling, as no path was searched: the equilibrium constant, times the rate at which the two products would rejoin if every collision of hard spheres 5 Å across did so, and at most kT/h. A barrier to rejoining, a change of spin or the need to line up makes the real rate lower, perhaps by powers of ten. It's the forward rate alone, in the high-pressure limit, so a small molecule at a reactor's pressure can be far slower, and a surface far faster. The rates aren't checked against measurements, and an error of 10 kJ/mol changes one 8-fold at 300 °C. The methods share their entropies, whose error can be tenfold too, and isn't in the spread.", "200 °C": {"log10_of_the_rate_per_s": {"ωB97M-V": 9.3, "PBE0-D3(BJ)": 9.6, "r²SCAN-D4": 9.1, "ωB97M(2)": 8.9, "CCSD(T)": 8.6}, "spread_across_methods_in_powers_of_ten": 1.0, "in_ωB97M-V": {"set_by": "the products' parting", "ΔH_kJ_per_mol": 82, "log10_of_the_prefactor_of_exp(−ΔH/RT)_per_s": 18.4}}, "300 °C": {"log10_of_the_rate_per_s": {"ωB97M-V": 10.8, "PBE0-D3(BJ)": 11.0, "r²SCAN-D4": 10.7, "ωB97M(2)": 10.5, "CCSD(T)": 10.2}, "spread_across_methods_in_powers_of_ten": 0.8, "in_ωB97M-V": {"set_by": "the products' parting", "ΔH_kJ_per_mol": 81, "log10_of_the_prefactor_of_exp(−ΔH/RT)_per_s": 18.2}}, "400 °C": {"log10_of_the_rate_per_s": {"ωB97M-V": 11.9, "PBE0-D3(BJ)": 12.1, "r²SCAN-D4": 11.7, "ωB97M(2)": 11.6, "CCSD(T)": 11.4}, "spread_across_methods_in_powers_of_ten": 0.7, "in_ωB97M-V": {"set_by": "the products' parting", "ΔH_kJ_per_mol": 79, "log10_of_the_prefactor_of_exp(−ΔH/RT)_per_s": 18.0}}}, "species": [{"species": "GaMe3(NHMe2)", "name": "(dimethylamine)trimethylgallium", "formula": "C5H16GaN", "spin": "singlet", "starts_relaxed": {"by the learned potential": 40, "by DFT, until clearly higher": 1}, "in_PBE0-D3(BJ)": {"bonds_to_the_centre": [{"ligand": "Me", "count": 3, "distances_Å": {"Ga–C": 1.987}, "bond_order": 0.84, "relaxed_force_constant_N_per_m": 210, "ligand's_intrinsic_charge_e": -0.36}, {"ligand": "NHMe2", "count": 1, "distances_Å": {"Ga–N": 2.177}, "bond_order": 0.39, "relaxed_force_constant_N_per_m": 73, "ligand's_intrinsic_charge_e": 0.25}], "angles_degrees": {"C–Ga–C": [116, 118], "C–Ga–N": [99, 100]}, "centre's_charge_e": {"intrinsic": 0.82, "Bader": 1.37}, "dipole_moment_D": 4.2, "highest_filled_level_eV": -6.71, "orbital_gap_eV": 6.25, "zero_point_energy_kJ_per_mol": 532.0, "entropy_at_298_K_J_per_mol_K": 465, "strongest_harmonic_infrared_bands_[cm⁻¹,km/mol]": [[556, 84], [732, 98], [751, 85], [3032, 174], [3116, 94]], "atoms_Å": "Ga 0.000 0.000 0.000; C -0.242 0.069 1.971; H 0.709 -0.145 2.468; H -0.574 1.049 2.321; H -0.957 -0.679 2.327; C 0.581 1.657 -0.924; H -0.041 2.520 -0.672; H 1.601 1.906 -0.617; H 0.593 1.551 -2.011; C 0.586 -1.740 -0.759; H 1.573 -2.000 -0.368; H 0.669 -1.720 -1.848; H -0.085 -2.559 -0.484; C -2.866 1.024 -0.022; N -2.091 -0.067 -0.604; C -2.226 -0.128 -2.057; H -2.775 0.996 1.063; H -3.923 0.970 -0.301; H -2.459 1.972 -0.376; H -2.412 -0.944 -0.209; H -1.668 -0.982 -2.437; H -1.799 0.779 -2.486; H -3.272 -0.207 -2.368"}}, {"species": "GaMe3", "name": "trimethylgallium (TMGa)", "formula": "C3H9Ga", "spin": "singlet", "starts_relaxed": {"by the learned potential": 16, "by DFT, until clearly higher": 1}, "in_PBE0-D3(BJ)": {"bonds_to_the_centre": [{"ligand": "Me", "count": 3, "distances_Å": {"Ga–C": 1.963}, "bond_order": 0.87, "relaxed_force_constant_N_per_m": 228, "ligand's_intrinsic_charge_e": -0.32}], "angles_degrees": {"C–Ga–C": [119, 120, 121]}, "centre's_charge_e": {"intrinsic": 0.96, "Bader": 1.32}, "dipole_moment_D": 0.02, "highest_filled_level_eV": -7.41, "orbital_gap_eV": 6.9, "zero_point_energy_kJ_per_mol": 279.1, "entropy_at_298_K_J_per_mol_K": 363, "strongest_harmonic_infrared_bands_[cm⁻¹,km/mol]": [[578, 88], [742, 48], [769, 67], [778, 57], [1222, 43]], "atoms_Å": "Ga 0.000 0.000 0.000; C -1.648 0.258 -1.034; H -2.503 -0.160 -0.495; H -1.580 -0.283 -1.982; H -1.853 1.307 -1.251; C 1.175 1.512 0.440; H 2.030 1.514 -0.244; H 1.577 1.424 1.451; H 0.670 2.474 0.342; C 0.517 -1.806 0.576; H 0.737 -1.819 1.646; H -0.250 -2.553 0.368; H 1.435 -2.108 0.063"}}, {"species": "HNMe2", "name": "dimethylamine", "formula": "C2H7N", "smiles": "CNC", "spin": "singlet"}], "run_times": ["search over shapes, conformers and spins, with the learned potential OrbMol-v2, 3 runs (10 to 23 atoms): 16 to 205 s each on 4 vCPUs (AMD EPYC).", "PBE0-D3(BJ) relaxations and vibrations, in the DFT code (23 atoms): 131 s on 8 vCPUs (AMD EPYC).", "single points in four functionals, with PBE0's charges and bond orders, in the DFT code (23 atoms): 139 s on 8 vCPUs (AMD EPYC).", "PBE0-D3(BJ) relaxations and vibrations, in the DFT code, 2 runs (10 to 13 atoms): 17 to 44 s each on 4 vCPUs (AMD EPYC).", "single points in four functionals, with PBE0's charges and bond orders, in the DFT code, 2 runs (10 to 13 atoms): 28 to 55 s each on 4 vCPUs (AMD EPYC).", "CCSD(T) in a triple-zeta basis, and MP2 in a quadruple-zeta one, in the DFT code (23 atoms): 281 s on 32 vCPUs (AMD EPYC).", "CCSD(T) in a triple-zeta basis, and MP2 in a quadruple-zeta one, in the DFT code (13 atoms): 19 s on 16 vCPUs (AMD EPYC).", "CCSD(T) in a triple-zeta basis, and MP2 in a quadruple-zeta one, in the DFT code (10 atoms): 11 s on 8 vCPUs (AMD EPYC).", "PBE0-D3(BJ) single points of the two unrelaxed fragments, in the DFT code (13 atoms): 7 s on 8 vCPUs (AMD EPYC)."]}